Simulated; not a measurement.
{"formula": "Tl3U3VSe8", "space_group": "R-3m", "property": "magnetic ground state among collinear orders", "method": {"name": "r²SCAN+rVV10", "program": "dft", "known_error": "On compounds of Ce, Yb and the actinides in our tests, it told rightly whether a magnet has a net moment or is an antiferromagnet in 29 of 41, and gave moments to 30 of 43 that have no magnetic order. Its competing phases and elements may have used any of our builds. Put on one zero, their energies agreed within 0.13 meV per atom in nine of ten, but about one magnetic run in fifty ended in another state."}, "notes": ["The moments are spins alone, and a site's is that within a sphere whose radius is about 0.4 of its atom's shortest bond.", "A label such as Se1 counts that element's sites, in the structure's order.", "The values with spin–orbit coupling rest on a further run, with no atom moved and the spins started along c. All the others leave it out. A small change in an actinide's spin doesn't show that the coupling matters little.", "The polarisation is averaged over about 0.1 eV.", "A partly filled 5f shell has several states in r²SCAN, and a calculation can end in one that is up to 0.1 eV per atom above the lowest, with another gap and another ranking of the magnetic orders.", "The moments on uranium are the spins alone, without the orbital moment, which opposes the spin and is usually as large or larger. The real moments on uranium, and their order, may be quite different, or they may vanish.", "Without a U, r²SCAN+rVV10 can turn an insulating sulfide or selenide with moments into a metal, as r²SCAN did GaV₄S₈ in our tests, though most such metals had no gap in HSE06 either.", "r²SCAN+rVV10 can give a metal moments that are too large, or that the real one lacks, and can choose the wrong order."], "caution": "Some of these results are doubtful; see the notes after them.", "values": {"magnetic_order": "ferromagnetic", "kind_of_order_is_decided_in_this_method": false, "net_moment_μB_per_formula_unit": 10.0, "magnetisation_T": 0.26, "site_moments_μB": {"U": 2.28, "V": 2.4, "Se1": -0.06, "Se2": -0.07}, "spin_polarisation_at_fermi_level_percent": 100, "whole_band_gap_of_the_insulating_spin_eV": 2.29, "with_spin_orbit": {"sizes_of_spin_moments_μB": {"U": 2.14, "V": 2.42}, "net_spin_moment_μB_per_formula_unit": 9.66}, "without_it_on_the_same_k_points": {"sizes_of_spin_moments_μB": {"U": 2.28, "V": 2.4}, "net_spin_moment_μB_per_formula_unit": 10.0}, "list_of_orders": [{"order": "parallel spins", "energy_meV_per_magnetic_atom": 0}, {"order": "spins opposed in none of the U–U pairs at 4.07 Å, none of the U–V pairs at 4.07 Å and all of the U–U pairs at 8.13 Å", "energy_meV_per_magnetic_atom": 0.6}, {"order": "spins opposed in none of the U–U pairs at 4.07 Å, all of the U–V pairs at 4.07 Å and all of the U–U pairs at 8.13 Å", "energy_meV_per_magnetic_atom": 46}, {"order": "U opposed to V (spins opposed in none of the U–U pairs at 4.07 Å, all of the U–V pairs at 4.07 Å and none of the U–U pairs at 8.13 Å)", "energy_meV_per_magnetic_atom": 47}]}, "structure": {"cell": {"a": 8.141, "c": 23.346}, "sites": [["Tl", "9d", 0.5, 0, 0.5], ["U", "9e", 0.5, 0, 0], ["V", "3a", 0, 0, 0], ["Se", "6c", 0, 0, 0.263], ["Se", "18h", 0.159, 0.841, 0.0658]], "relaxed_in": "r²SCAN+rVV10", "starting_structure": "a calculated one from the Alexandria database"}, "ground_state": {"method": "r²SCAN+rVV10", "program": "dft", "energy_above_hull_meV_per_atom": 42}, "notes_on_the_results": {"notes": ["By their coarse meshes of k-points, the list's energies can be several meV off.", "The magnetic order is undecided, since the lowest states are too close to rank with confidence. One of them has opposed spins and no net moment, and the values are for another.", "This is the lowest state found from ten collinear starts. The list's distances and energies, per U or V atom, are from rougher runs with fewer k-points, on the structure relaxed from parallel spins. With the full k-points, and relaxed only where that promised a gain, the best other state lies 1.2 meV per U or V atom higher. The list leaves out further states, from +57 up.", "It is a half-metal, with its gap in the minority spin. r²SCAN puts the filled 5f levels of uranium too high and the empty ones too low, which can close a gap, and then makes its magnetic order and spin polarisation unreliable."]}}